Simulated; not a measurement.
{"material": "P4/nmm BiOCl(001) on Im-3m W(100)", "what": "A dielectric film's permittivity, and the inverse capacitance of its ideal interface, calculated in r²SCAN+rVV10", "check_against_measurements": "The interface capacitance from this method failed its check against measurements, so it is only an ideal, abrupt interface's and shouldn't be taken for a real device's. On six measured capacitors it did worse than guessing, being about 60 m²/F too low for two of amorphous Al₂O₃, for which sapphire stood in, and from 7 too low to 9 too high for the others. The permittivities were far better than guessing, but also missed the bars that were set beforehand: the static one through a few crystals with soft modes, and the electronic one narrowly.", "cell": {"method": "Both lattices are from r²SCAN+rVV10 in VASP, and the electrode is strained to fit the film. This is the pair's smallest fit, whose faces needn't be those that would grow. The learned potential PET-MAD, with D3's dispersion, relaxed 32 placings and chose the endings and how the two lie. r²SCAN+rVV10 in our DFT code then relaxed the stack to 0.01 eV/Å, within any symmetry that it nearly had, and with the electrode's last 3 Å held where that potential left it. The DFT runs have no spin. It wasn't searched for unstable modes, and nothing tests whether the two would react.", "film": {"bulk_lattice_lengths_A": [3.893, 3.893, 7.352], "atoms": 150, "thickness_between_outer_atoms_A": 35.4, "plane_at_the_interface_before_relaxing": "5 Cl"}, "electrode": {"bulk_lattice_lengths_A": [3.159, 3.159, 3.159], "atoms": 56, "thickness_between_outer_atoms_A": 9.6, "plane_at_the_interface_before_relaxing": "8 W", "strain_in_the_plane": "−2.6% and −2.6%"}, "shortest_distance_across": "2.45 Å, from the electrode's W to the film's Cl"}, "definitions": "The permittivity is along the film's normal. For a film of thickness t, 1/C per area is t/(ε ε₀) plus this one interface's inverse capacitance, and a capacitor's other interface adds its own. t counts from where the film would begin if all its atoms had the density of its middle, and each Å by which that plane is moved into the film adds 11.29/ε m²/F. A negative value only means that the film acts thinner than t. The added oxide thickness is the same quantity in Å of SiO₂. The electrode's imperfect screening is included. A small part of that, the Fermi level's rise within its bands, was worked out from its levels outside the program. Here t counts from 1.62 Å above the electrode's highest atom. Our DFT code's own output counts t from the input's dielectric_boundary, midway between the two sides, and lacks that small part, so it prints another value.", "with_relaxed_ions": {"method": "r²SCAN+rVV10, with holes drawn in by a charged sheet over the film. The ions relax in its field, at 0 K, with the film free along its normal and in shear but clamped in its plane. Constant forces cancel those that the first relaxation left.", "program": "our DFT code", "no_value": "The gate changed the filling of the film's own levels by more than our limit, which is 2% of the added carriers. That says nothing of a real stack's leakage, since this functional's gaps are too narrow and the levels may belong to the film's cut faces."}, "with_frozen_ions": {"method": "r²SCAN+rVV10, on 3×3 k-points with 0.15 eV of Gaussian smearing. A charged sheet over the film draws in 3×10¹² holes per cm², and the values come from a straight line through the potential's change in the film. The ions are frozen. Electrons were tried first, with frozen ions, and gave no value.", "program": "Our DFT code (PAW, 500 eV)", "known_error": "The permittivity was 5% too high on average, against 36 measured crystals. This inverse capacitance wasn't compared with measurements. A k-mesh twice as fine moved it by up to 0.3 m²/F on ten electrodes. VASP repeated it within 0.5 on five of the six stacks that had a value in both codes.", "warnings": ["Some of these results are doubtful; see the notes after them."], "errors_from_the_lines_bend_and_any_leak_alone": {"permittivity": 0.01, "inverse_capacitance_m2_per_F": 0.1}, "electronic_permittivity": 4.84, "inverse_interface_capacitance_m2_per_F": -1.5, "added_oxide_thickness_A": -0.5, "notes_on_the_results": {"warnings": ["The gate stack's results may be far off because 1.1% of the carriers leaked into the film. Try fewer carriers or a smaller smearing width. If the film atoms closest to the channel are conducting, move dielectric_boundary past them."]}}, "bulk_crystal": {"method": "The dielectric response of the film's bulk crystal in r²SCAN+rVV10, along the film's normal, at 0 K and in a fixed cell", "program": "our DFT code", "known_error": "Against measurements, the electronic value was 5% too high on average (41 crystals). The static one was a median of 5% off (43), but up to 60% too high where a mode is soft, and over three times too high in rutile.", "pressure_at_this_lattice_GPa": -0.1, "static_permittivity": 11.8, "electronic_permittivity": 4.77}, "structure": {"about": "As relaxed above. The first 150 atoms are the film's.", "cell_in_the_plane_A": [[3.893, 7.786], [-7.786, 3.893]], "symbols": "Cl Bi O O Bi Cl Cl Bi O O Bi Cl Cl Bi O O Bi Cl Cl Bi O O Bi Cl Cl Bi O O Bi Cl Cl Bi O O Bi Cl Cl Bi O O Bi Cl Cl Bi O O Bi Cl Cl Bi O O Bi Cl Cl Bi O O Bi Cl Cl Bi O O Bi Cl Cl Bi O O Bi Cl Cl Bi O O Bi Cl Cl Bi O O Bi Cl Cl Bi O O Bi Cl Cl Bi O O Bi Cl Cl Bi O O Bi Cl Cl Bi O O Bi Cl Cl Bi O O Bi Cl Cl Bi O O Bi Cl Cl Bi O O Bi Cl Cl Bi O O Bi Cl Cl Bi O O Bi Cl Cl Bi O O Bi Cl Cl Bi O O Bi Cl W W W W W W W W W W W W W W W W W W W W W W W W W W W W W W W W W W W W W W W W W W W W W W W W W W W W W W W W", "positions_A": "-1.95 3.89 52.93; -3.89 5.84 51.56; -3.89 3.89 50.31; -1.95 5.84 50.31; -1.95 3.89 49.06; -3.89 5.84 47.73; -1.95 3.89 45.53; -3.89 5.84 44.20; -3.89 3.89 42.95; -1.95 5.84 42.95; -1.95 3.89 41.70; -3.89 5.84 40.37; -1.95 3.89 38.18; -3.89 5.84 36.85; -3.89 3.89 35.59; -1.95 5.84 35.59; -1.95 3.89 34.34; -3.89 5.84 33.01; -1.94 3.89 30.82; -3.89 5.84 29.49; -3.89 3.89 28.24; -1.94 5.84 28.24; -1.95 3.89 26.99; -3.88 5.84 25.65; -1.89 3.83 23.48; -3.82 5.85 22.13; -3.89 3.89 20.72; -1.90 5.70 21.00; -1.88 4.00 19.71; -4.36 5.43 17.58; -1.95 7.79 52.93; -3.89 9.73 51.56; -3.89 7.79 50.31; -1.95 9.73 50.31; -1.95 7.79 49.06; -3.89 9.73 47.73; -1.95 7.79 45.53; -3.89 9.73 44.20; -3.89 7.79 42.95; -1.95 9.73 42.95; -1.95 7.79 41.70; -3.89 9.73 40.37; -1.95 7.79 38.18; -3.89 9.73 36.85; -3.89 7.79 35.59; -1.95 9.73 35.59; -1.95 7.79 34.34; -3.89 9.73 33.01; -1.95 7.79 30.82; -3.89 9.73 29.49; -3.89 7.78 28.24; -1.95 9.73 28.24; -1.95 7.79 27.00; -3.89 9.72 25.65; -1.95 7.79 23.45; -3.89 9.66 22.13; -4.03 7.74 21.00; -1.99 9.87 21.00; -1.95 7.79 18.09; -4.30 10.20 17.58; -5.84 3.89 52.93; 0.00 1.95 51.56; 0.00 0.00 50.31; -5.84 5.84 50.31; -5.84 3.89 49.06; 0.00 1.95 47.73; -5.84 3.89 45.53; 0.00 1.95 44.20; 0.00 0.00 42.95; -5.84 5.84 42.95; -5.84 3.89 41.70; 0.00 1.95 40.37; -5.84 3.89 38.18; 0.00 1.95 36.85; 0.00 0.00 35.59; -5.84 5.84 35.59; -5.84 3.89 34.34; 0.00 1.95 33.01; -5.84 3.89 30.82; 0.00 1.95 29.49; 0.00 0.00 28.24; -5.84 5.84 28.24; -5.84 3.89 26.99; 0.00 1.95 25.69; -5.89 3.95 23.48; 0.00 1.95 22.17; 3.78 7.80 20.81; -5.85 5.73 20.81; -5.91 3.79 19.71; 0.00 1.95 17.91; 1.95 3.89 52.93; 0.00 5.84 51.56; 0.00 3.89 50.31; 1.95 5.84 50.31; 1.95 3.89 49.06; 0.00 5.84 47.73; 1.95 3.89 45.53; 0.00 5.84 44.20; 0.00 3.89 42.95; 1.95 5.84 42.95; 1.95 3.89 41.70; 0.00 5.84 40.37; 1.95 3.89 38.18; 0.00 5.84 36.85; 0.00 3.89 35.59; 1.95 5.84 35.59; 1.95 3.89 34.34; 0.00 5.84 33.01; 1.95 3.89 30.82; 0.00 5.84 29.49; 0.00 3.89 28.24; 1.95 5.84 28.24; 1.95 3.89 26.99; 0.00 5.85 25.65; 1.89 3.84 23.48; -0.01 5.91 22.13; 0.11 3.88 20.81; 1.95 5.84 20.72; -5.73 7.72 19.71; 0.41 5.37 17.58; 1.95 7.79 52.93; 0.00 9.73 51.56; 0.00 7.79 50.31; -1.95 1.95 50.31; 1.95 7.79 49.06; 0.00 9.73 47.73; 1.95 7.79 45.53; 0.00 9.73 44.20; 0.00 7.79 42.95; -1.95 1.95 42.95; 1.95 7.79 41.70; 0.00 9.73 40.37; 1.95 7.79 38.18; 0.00 9.73 36.85; 0.00 7.79 35.59; -1.95 1.95 35.59; 1.95 7.79 34.34; 0.00 9.73 33.01; 1.95 7.79 30.82; 0.00 9.73 29.49; 0.00 7.79 28.24; -1.95 1.95 28.24; 1.95 7.79 26.99; -0.01 9.73 25.65; 2.01 7.84 23.48; -3.96 1.94 22.13; 0.14 7.83 21.00; -1.93 2.06 20.81; 1.84 7.85 19.71; -3.42 2.35 17.58; -2.92 10.70 6.00; -3.89 8.76 7.47; -2.92 10.71 9.11; -3.90 8.76 10.70; -2.94 10.72 12.32; -3.92 8.75 13.91; 1.95 5.84 15.59; -4.87 6.81 6.00; -5.84 4.87 7.47; -4.87 6.81 9.11; -5.84 4.86 10.72; -4.88 6.80 12.32; -5.86 4.84 13.99; 0.00 1.95 15.47; -1.95 7.79 6.00; -2.92 5.84 7.47; -1.95 7.79 9.11; -2.92 5.83 10.70; -1.95 7.79 12.29; -2.91 5.82 13.91; -4.67 6.73 15.46; 0.97 8.76 6.00; 0.00 6.81 7.47; 0.97 8.76 9.11; 0.00 6.81 10.70; 0.98 8.78 12.32; 0.02 6.82 13.91; -1.95 7.79 15.51; -3.89 3.89 6.00; -0.97 9.73 7.47; -3.89 3.89 9.11; -0.97 9.74 10.70; -3.89 3.89 12.31; -0.98 9.75 13.91; -3.00 10.51 15.46; -0.97 4.87 6.00; -1.95 2.92 7.47; -0.97 4.87 9.11; -1.94 2.92 10.72; -0.96 4.85 12.32; -1.92 2.94 13.99; -3.89 3.89 15.59; 1.95 5.84 6.00; 0.97 3.89 7.47; 1.95 5.84 9.11; 0.97 3.89 10.72; 1.95 5.84 12.31; 1.00 3.87 13.99; -0.89 5.06 15.46; 0.00 1.95 6.00; 2.92 7.79 7.47; 0.00 1.95 9.11; 2.92 7.79 10.72; 0.00 1.95 12.31; 2.90 7.81 13.99; 0.78 8.84 15.46"}, "notes_on_the_results": {"warnings": ["At the interface, 1 Bi of the film's atoms lost at least half of their bonds within it."]}, "run_times": ["structure search with the learned potential PET-MAD and D3 (206 atoms): 408 s on 16 vCPUs (AMD EPYC).", "r²SCAN+rVV10 relaxation of the stack in our DFT code (206 atoms): 1,512 s on 16 vCPUs (AMD EPYC).", "r²SCAN+rVV10 gating of the stack with frozen ions in our DFT code, 2 runs (206 atoms): 702 to 777 s each on 16 vCPUs (AMD EPYC).", "r²SCAN+rVV10 gating of the stack with relaxed ions in our DFT code (206 atoms): 2,224 s on 32 vCPUs (AMD EPYC).", "r²SCAN+rVV10 dielectric response of the bulk crystal in our DFT code (6 atoms): 39 s on 16 vCPUs (AMD EPYC)."]}